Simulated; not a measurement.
{"formula": "Ba2Ir2Ge2B", "space_group": "C2/m", "property": "Bader charges", "method": {"name": "r²SCAN, with Bader's analysis of the density", "program": "our DFT code", "known_error": "In our tests on over 100 crystals, our DFT code's and VASP's mean charges of an element differed by 0.01 e in the median, and by about 0.3 e at most, in perchlorates, where our DFT code's match a calculation with all the electrons."}, "notes": ["A Bader charge is not an oxidation state: in a salt it's usually smaller, and in an alloy it also counts how the atoms share the space.", "Our own script averages the atoms' charges, and gives any maximum of the density on a bond between two like atoms of a non-metal or metalloid to those atoms.", "Electrons between the atoms, as in an electride, count as an atom's unless the density has a maximum there.", "The values leave out spin–orbit coupling."], "values": {"mean_charges_e": {"Ba": 1.29, "Ir": -1.17, "Ge": -0.22, "B": 0.21}, "mean_basin_volumes_Å3": {"Ba": 27.2, "Ir": 25.7, "Ge": 23.8, "B": 11.0}}, "structure": {"cell": {"a": 11.874, "b": 4.328, "c": 7.862, "beta": 125.55}, "sites": [["Ba", "4i", 0.4404, 0, 0.6799], ["Ir", "4i", 0.1851, 0, 0.0661], ["Ge", "4i", 0.2037, 0, 0.77], ["B", "2a", 0, 0, 0]], "relaxed_in": "r²SCAN", "starting_structure": "a calculated one from the Alexandria database"}, "ground_state": {"method": "r²SCAN", "program": "our DFT code", "energy_above_hull_meV_per_atom": 0, "magnetic_order": "none"}, "run_times": {"this_property": ["Our DFT code, r²SCAN single point with Bader charges (7 atoms, 540 k-points): 12 s on 16 vCPUs (AMD EPYC)."]}}